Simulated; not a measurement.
{"formula": "Au2GaAl", "space_group": "R3m", "property": "optical response and colour of a metal", "method": {"name": "r²SCAN", "program": "dft", "known_error": "In our tests on 21 metals, its reflectance near 633 nm missed the measured one by 4 percentage points in the median, but by 19 to 28 in copper, TiN and AuAl₂, and in an earlier test by 38 in VN."}, "notes": ["The spectrum is that of independent particles, without local fields or spin–orbit coupling. The free electrons' damping isn't calculated, but taken as 0.1 eV. The transitions between bands are smeared by 0.1 eV, and their lifetimes, which would smooth peaks and dips, are left out.", "A reflectance is a flat surface's at normal incidence, and the colour is that of its mirror reflection in daylight. They and ε are means over polarisations. The film is free-standing and has that mean ε, and the sunlight is AM1.5G. The sphere is far smaller than the wavelength, and a value for a range is a mean over photon energy.", "r²SCAN puts the filled d bands of Au too high, so any transitions from them begin too low, in a true metal by some tenths of an eV.", "The lowest plasmon is taken as the first energy at which ε₁ rises through zero with an ε₂ under 2, or under 5 if that zero is sharp. The strongest peak of energy loss can lie far higher. Over 8 eV ε₁ often grazes zero, so the plasmon can be many eV wide, and another zero could have counted. Its energy hasn't been tested against measurement."], "structure": {"cell": {"a": 3.433, "c": 21.285}, "sites": [["Au", "3a", 0, 0, 0], ["Au", "3a", 0, 0, 0.1694], ["Ga", "3a", 0, 0, 0.4182], ["Al", "3a", 0, 0, 0.5849]], "relaxed_in": "r²SCAN", "starting_structure": "a calculated one from the Alexandria database"}, "values": {"unscreened_plasma_energy_of_free_electrons_eV": 7.81, "least_unscreened_plasma_energy_over_polarisations_eV": 7.7, "polarisation_of_plasmon_and_onset": "none, as they are those of the mean ε", "lowest_plasmon_eV": 11.75, "interband_onset_eV": null, "reflectance_percent": {"450 nm": 72, "550 nm": 76, "633 nm": 79, "650 nm": 79}, "permittivity_at_633_nm": {"ε1": -25, "ε2": 20}, "interband_ε2": {"0.5 eV": 61, "0.75 eV": 43, "1 eV": 57, "1.25 eV": 47, "1.5 eV": 34, "2 eV": 18, "3 eV": 10, "5 eV": 3.6}, "plasmonic_quality_−ε1/ε2_at_633_nm": 1.2, "colour_CIELAB": {"L*": 90, "a*": 0, "b*": 4, "C*": 4}, "sunlight_absorbed_by_an_opaque_piece_percent": 21, "daylight_through_a_10_nm_film_percent": 19, "width_of_hyperbolic_range_eV": 0.0, "absorption_of_a_small_sphere_in_water_um2_per_um3": {"400 to 700 nm": 11, "700 to 1350 nm": 2.2}, "mean_interband_ε2_from_800_to_2500_nm": 48}, "ground_state": {"method": "r²SCAN", "program": "dft", "energy_above_hull_meV_per_atom": 121, "magnetic_order": "none"}, "notes_on_the_results": {"notes": ["The free electrons' plasma energy is 7.81 eV (7.7 across c and 8.0 along c). With the transitions between bands, the lowest plasmon lies at 11.75 eV, where the mean ε₁ rises through zero and ε₂, with the free electrons' part, is 1.3.", "Up to 8 eV, the mean ε₂ of the transitions between bands has a local peak of 61 at 1.1 eV. It is already over 1 at 0.3 eV, the lowest energy that is looked at, so no onset is given. A clear window, in which it stays under 1 just above the plasmon, is looked for only where the plasmon lies under 5 eV.", "At 633 nm, depending on the polarisation, it reflects 78% across c and 82% along c, a contrast of 4 points.", "The absorption of a small sphere of it in water has no strong, clear peak between 0.5 and 5 eV, but rises to 147 μm² per μm³ by 5 eV. The sphere's plasmon needs ε₁ near −3.5 and a small ε₂."]}, "run_times": {"this_property": ["r²SCAN single point with independent-particle optics (4 atoms, 800 k-points, 51 bands, k·p interpolation between the k-points): 52 s on 4 vCPUs (Intel Xeon)."]}}